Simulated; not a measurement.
{"formula": "Na2WTe4O12", "space_group": "C2/c", "property": "band gap", "method": {"name": "HSE06, without phonons or spin–orbit coupling, but for the values that name the coupling", "program": "dft"}, "notes": ["HSE06's band edges were sought on its k-mesh, at points where the ground state's bands lie at or near their edges, and where its own levels pointed to a narrower gap. So a place that symmetry doesn't fix is usually taken from those bands, and is only rough.", "The change that spin–orbit coupling makes to the gap is from HSE06 made self-consistent with it.", "Coordinates of k are in the reciprocal axes of the conventional cell."], "values": {"band_gap_eV": 4.24, "gap_type": "indirect, but nearly direct", "valence_top_at": "near k = (0, 0, 0.33)", "conduction_bottom_at": "near k = (0, 0.42, 0)", "least_direct_gap_eV": 4.26, "least_direct_gap_at": "near k = (0, 0.44, 0)", "band_gap_with_spin_orbit_eV": 4.18, "least_direct_gap_with_spin_orbit_eV": 4.2}, "structure": {"cell": {"a": 17.386, "b": 5.754, "c": 11.294, "beta": 104.73}, "sites": [["Na", "8f", 0.2117, 0.2347, 0.2661], ["W", "4e", 0, 0.3378, 0.25], ["Te", "8f", 0.0954, 0.2146, 0.5971], ["Te", "8f", 0.1561, 0.3234, 0.936], ["O", "8f", 0.0134, 0.3777, 0.6361], ["O", "8f", 0.0246, 0.1437, 0.1442], ["O", "8f", 0.1092, 0.398, 0.339], ["O", "8f", 0.1596, 0.1484, 0.7533], ["O", "8f", 0.1628, 0.4876, 0.5899], ["O", "8f", 0.2431, 0.0741, 0.0731]], "relaxed_in": "r²SCAN", "starting_structure": "a measured one from the Crystallography Open Database"}, "ground_state": {"method": "r²SCAN", "program": "dft", "energy_above_hull_meV_per_atom": 0, "band_gap_eV": 3.41, "band_gap_with_spin_orbit_eV": 3.33, "magnetic_order": "none"}, "notes_on_the_results": {"on_the_method": {"known_error": "In our tests on 35 oxides of early transition metals to which it gave over 4 eV, HSE06's gap was always wider than the measured one, mostly an edge of absorption, by 1.0 eV on average."}}, "run_times": {"this_property": ["HSE06 single point with band energies, 2 runs (38 atoms): 28 s (9 k-points, bands at 3 k-points) and 53 s (12 k-points, bands at 7 k-points) on 16 vCPUs (AMD EPYC).", "HSE06+SOC single point with band energies (38 atoms, 9 k-points, bands at 3 k-points): 2.9 min on 32 vCPUs (AMD EPYC).", "Together these used 1.9 vCPU-hours."]}}